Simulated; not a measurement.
{"formula": "Na5TlF8", "space_group": "I-4", "property": "band gap", "method": {"name": "HSE06, without phonons or spin–orbit coupling, but for the values that name the coupling", "program": "dft"}, "notes": ["The change that spin–orbit coupling makes to the gap is from HSE06 made self-consistent with it.", "Coordinates of k are in the reciprocal axes of the conventional cell."], "structure": {"cell": {"a": 6.932, "c": 6.892}, "sites": [["Na", "2a", 0, 0, 0], ["Na", "8g", 0.1086, 0.2524, 0.636], ["Tl", "2c", 0, 0.5, 0.25], ["F", "8g", 0.058, 0.3217, 0.9592], ["F", "8g", 0.0612, 0.1941, 0.3166]], "relaxed_in": "r²SCAN", "starting_structure": "a calculated one from the Alexandria database"}, "values": {"band_gap_eV": 5.29, "gap_type": "direct", "valence_top_at": "Γ", "conduction_bottom_at": "Γ", "least_direct_gap_eV": 5.29, "band_gap_with_spin_orbit_eV": 5.29, "least_direct_gap_with_spin_orbit_eV": 5.29}, "ground_state": {"method": "r²SCAN", "program": "dft", "energy_above_hull_meV_per_atom": 19, "band_gap_eV": 3.88, "band_gap_with_spin_orbit_eV": 3.89, "magnetic_order": "none"}, "notes_on_the_results": {"notes": ["The valence bands are as high at a point near k = (0.06, 0, 0.29), to within 0.01 eV."], "on_the_method": {"known_error": "In our tests on ten ionic halides to which it gave 4 to 6 eV, HSE06 was 1.1 to 2.6 eV narrower than the measured band gap."}}, "run_times": {"this_property": ["HSE06 single point with band energies, 2 runs (14 atoms): 9 s (3×3×3 k-mesh, bands at 1 k-point) and 16 s (32 k-points, bands at 2 k-points) on 16 vCPUs (AMD EPYC).", "HSE06+SOC single point with band energies (14 atoms, 3×3×3 k-mesh, bands at 1 k-point): 57 s on 16 vCPUs (AMD EPYC).", "Together these used 22 vCPU-minutes."]}}